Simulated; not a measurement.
{"material": "amorphous Al₅₅La₂₉Nb₁₆ oxide", "nominal_atomic_percent": {"Al": 20.68, "La": 10.9, "Nb": 6.02, "O": 62.41}, "how_its_cells_were_made": "The learned potential PET-MAD-S 1.6 cooled 6 melts of about 101 atoms (starting temperature 3600 to 3900 K) at 78 to 86 K/ps, with its pressure corrected to DFT's, to 45% of their starting temperature, and then to 300 K in a few ps. VASP, in r²SCAN+rVV10 without spin, then relaxed each glass's atoms and volume at 0 K. Springs kept the hot anions from pairing. So fast a quench leaves more disorder than a real glass has, and the composition may really crystallise or unmix.", "cell": "Number 1 of 6. One cell's values scatter about the glass's.", "atoms_in_the_cell": {"Al": 21, "La": 11, "Nb": 6, "O": 63}, "structure": {"method": "A learned potential's quench, last relaxed in r²SCAN+rVV10 by our DFT code.", "cubic_cell_side_angstrom": 11.024, "positions_angstrom": {"Al": [[1.8, 2.23, 8.79], [6.58, 9.87, 6.42], [3.3, 9.87, 1.95], [8.41, 0.3, 4.18], [10.86, 1.1, 6.39], [6.86, 1.87, 7.52], [7.65, 8.07, 9.0], [9.58, 9.05, 7.22], [8.68, 5.43, 2.66], [3.19, 10.97, 10.13], [4.57, 3.83, 0.84], [2.46, 5.91, 6.97], [8.81, 5.66, 10.61], [1.45, 3.79, 4.92], [10.97, 7.33, 9.02], [0.9, 9.13, 0.28], [4.21, 3.66, 8.53], [3.33, 1.81, 3.14], [6.91, 3.0, 9.97], [6.16, 2.24, 4.28], [5.68, 10.88, 9.19]], "La": [[9.53, 0.65, 9.41], [5.84, 7.61, 0.81], [0.92, 2.8, 0.75], [3.53, 0.7, 6.08], [4.53, 7.9, 8.17], [0.87, 9.86, 4.08], [10.26, 3.93, 8.2], [7.09, 4.97, 6.96], [7.53, 7.97, 4.17], [6.14, 0.75, 1.42], [0.75, 6.5, 2.32]], "Nb": [[10.07, 2.79, 3.88], [3.8, 8.02, 4.6], [2.48, 5.63, 10.07], [5.32, 5.51, 3.46], [10.54, 6.82, 5.55], [9.32, 9.81, 1.43]], "O": [[0.12, 8.79, 1.87], [3.17, 7.35, 6.33], [1.97, 1.18, 10.16], [10.12, 5.87, 9.46], [7.49, 1.52, 3.37], [5.29, 7.72, 3.38], [7.07, 1.23, 9.42], [0.37, 1.79, 7.94], [1.01, 7.4, 4.51], [1.77, 5.18, 0.7], [8.51, 2.48, 7.59], [7.73, 7.06, 10.53], [10.04, 10.73, 7.22], [0.52, 4.14, 3.42], [4.78, 5.44, 1.56], [7.94, 8.65, 1.79], [10.57, 1.81, 2.45], [1.25, 5.16, 6.01], [6.09, 3.01, 0.48], [7.1, 6.13, 2.5], [6.43, 5.94, 5.03], [8.06, 4.29, 9.79], [3.86, 6.89, 10.26], [7.28, 10.29, 4.91], [9.59, 8.49, 5.43], [5.59, 3.7, 3.51], [10.61, 10.21, 10.93], [3.86, 10.24, 8.63], [6.29, 2.52, 5.97], [2.51, 0.27, 2.68], [9.47, 8.49, 8.99], [6.01, 0.23, 7.38], [10.32, 2.54, 10.32], [3.93, 4.16, 10.22], [9.59, 1.21, 5.05], [0.92, 7.62, 10.5], [9.5, 10.34, 3.22], [6.6, 6.82, 8.15], [5.92, 3.24, 8.46], [3.1, 9.7, 4.99], [3.61, 5.97, 4.14], [9.62, 6.52, 3.75], [4.83, 1.15, 3.82], [3.47, 2.73, 1.66], [9.41, 5.52, 6.4], [3.86, 5.15, 7.71], [5.0, 9.79, 1.6], [1.66, 6.41, 8.48], [2.53, 9.81, 0.31], [8.67, 3.96, 3.61], [0.1, 2.86, 5.6], [9.59, 5.44, 1.19], [1.28, 0.37, 5.71], [2.75, 8.43, 2.83], [7.78, 9.0, 7.31], [6.33, 9.24, 9.58], [2.73, 2.66, 4.57], [8.34, 0.17, 0.71], [5.35, 8.72, 5.89], [11.0, 7.76, 7.23], [1.56, 3.9, 9.33], [3.3, 2.3, 7.89], [4.76, 0.59, 10.53]]}}, "density": {"method": "The volume that VASP's r²SCAN+rVV10 gave after the learned potential's quench.", "known_error": "It was 4% from the measured density (root mean square) in 45 oxide glasses and dense films.", "g_per_cm3": 4.54}, "thermal_conductivity": {"method": "Calculated by the harmonic theory of Allen and Feldman, in r²SCAN+rVV10 without spin, by our plane-wave PAW DFT code. That relaxed the cell's atoms again at its volume, to 0.003 eV/Å, and found its force constants by perturbation theory, at 500 eV and Γ. They were interpolated to 4×4×4 wavevectors, with the long-ranged forces of the Born charges. A mode's diffusivity sums its couplings to the others by the heat flux, and we gave that sum's delta function a Gaussian's standard deviation of 1.2 meV, which is four spacings of the lower half of the modes. The modes have Bose–Einstein statistics, and the structure is frozen at every temperature. Anharmonicity, the long free paths of sound waves, any electrons' heat and a film's interfaces are left out.", "known_error": "It usually reads low, and it failed its check on films. For about 55 bulk oxide glasses at room temperature, it gave a median 0.8 of the measured value, and 0.65 to 1.1 for eight in ten. About a quarter of those were measured as diffusivities, which we multiplied by our own heat capacities. For 19 oxide and nitride films the median was 0.8 too, but that range was 0.5 to 1.6, and it predicted the changes between one laboratory's films no better than assuming none. In–Zn and In–Ga–Zn oxides read 0.45 to 0.75, and no oxide of Hf or Zr could be checked. Other temperatures are nearly unchecked, and the cold values can be much lower still, as Si₃N₄'s was at 100 K.", "at_300_k_w_per_m_k": 0.914, "along_x_y_and_z_at_300_k_w_per_m_k": [0.896, 0.898, 0.949], "by_temperature_w_per_m_k": {"100 K": 0.427, "150 K": 0.611, "200 K": 0.746, "250 K": 0.843, "300 K": 0.914, "400 K": 1.0, "500 K": 1.06, "600 K": 1.09}}, "dielectric_response": {"method": "Perturbation theory in r²SCAN+rVV10 by our DFT code, on a shifted 2×2×2 mesh, with the ions' part from the harmonic modes at Γ. One soft mode can dominate that part in a cell.", "known_error": "These weren't themselves checked against measurements. In 356 oxide cells both constants were a median 2% above those of a method in VASP, whose static constant erred by about 25% against measured oxides. That one was 1.6 to 1.8 times too high for five of nine films with much La or Zr, and only 0.4 to 0.6 of the four highest measured constants, those of Nb₂O₅, SrTa₂O₆, LaLuO₃ and a bismuth borate.", "electronic_dielectric_constant": 3.56, "static_dielectric_constant": 15.9, "mean_born_charges_e": {"Al": 2.78, "La": 4.12, "Nb": 5.2, "O": -2.14}}, "run_times": ["r²SCAN+rVV10 relaxation, perturbation theory with a field and Allen–Feldman sums in our DFT code (101 atoms): 520 s on 16 vCPUs (AMD EPYC)."]}